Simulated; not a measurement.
{"material": "amorphous Ba₀.₈Ti₀.₂O₁.₂ on 4H-SiC", "family": "amorphous insulators on GaN and silicon carbide", "design": {"channel": "4H-SiC", "host": "Ba", "guest": "Ti", "share": 0.2, "nitrogen": 0}, "what": "one periodic stack of amorphous Ba₀.₈Ti₀.₂O₁.₂ and 4H-SiC(0001), with two interfaces", "formula": "Ba32Ti8C120H24O60Si120", "method": "Quenched from the melt with the learned potential PET-MAD, and partly relaxed in r²SCAN with the channel's inner planes held. The barriers use this stack's line-up, HSE06 edges for the channel, and dielectric-dependent PBE0 edges for the vibrating glass. The channel is two mirrored halves, whose backs are capped with hydrogen and face each other across a gap.", "check_against_measurements": {"summary": "Barriers for holes were compared with 18 photoemission values from three groups, mostly of simple oxides on GaN. A change of insulator within one group's values was 0.63 eV off, against 1.03 eV for predicting no change, but among the metal oxides alone it was hardly better than predicting no change. Barriers for electrons failed the same check (1.6 eV off, no better than no change), and oxynitrides, the interface's own dipole and the other properties are unchecked.", "properties": {"barrier for holes": {"bar": "missed, with an error in a change of 0.63 eV, where 0.5 was allowed and predicting no change gives 1.03", "least_change_taken_as_resolved": "0.65 eV"}}, "failed": {"barrier for electrons": "an error in a change of 1.63 eV, against a bar of 0.50 and 1.60 for predicting no change"}}, "known_limit": "Against 12 measured cases on GaN and SiC, ten of this method's conduction edges were within about 0.8 eV, as often high as low. MgO's was about 3 eV too low, and that of an oxide of Al and Ti 1.5 eV too high. So a change in the barrier for electrons between insulators was no better than predicting none.", "caveats": ["By our own rule, a cell is partly crystallised if its cations' strongest Bragg peak is over half a perfect crystal's. Glassy ones have 0.15 to 0.4 of it, and some lie between.", "The hybrid's gaps of these glasses can miss those of real films by about 2 eV either way. Silica's is 9.9 eV against a measured 8.9 (Afanas'ev and Stesmans, 2000), and MgO's barriers on GaN are 2.3 eV for holes and 0.1 for electrons, against a measured 1.2 and 2.8 (Supardan and colleagues, 2019)."], "quench_ps": 13.8, "partly_crystallised": false, "strongest_bragg_peak_of_the_cations": 0.314, "barriers_ev": {"electrons": 0.239, "holes": 1.27}, "r2scan_gap_at_one_k_point_ev": 1.157, "largest_force_left_ev_angstrom": 0.449, "structure_from_learned_potential": {"lattice_angstrom": [[9.228, 5.328, 0.0], [-9.228, 5.328, 0.0], [0.0, 0.0, 50.601]], "sites_fractional": [["Si", 0.0004, 0.5043, 0.5436], ["Si", 0.1661, 0.8358, 0.5434], ["Si", 0.9978, 0.9985, 0.5416], ["Si", 0.1666, 0.3334, 0.5441], ["Si", 0.3341, 0.6758, 0.5425], ["Si", 0.3372, 0.1675, 0.5444], ["Si", 0.4962, 0.5027, 0.5425], ["Si", 0.6629, 0.8316, 0.542], ["Si", 0.5133, 0.0052, 0.5426], ["Si", 0.6689, 0.3402, 0.542], ["Si", 0.8322, 0.6731, 0.5422], ["Si", 0.8332, 0.1697, 0.5328], ["C", 0.1646, 0.6687, 0.5294], ["C", 0.3392, 0.0016, 0.5307], ["C", 0.1673, 0.1667, 0.5304], ["C", 0.3289, 0.5022, 0.5298], ["C", 0.5024, 0.8365, 0.5284], ["C", 0.4996, 0.3354, 0.5296], ["C", 0.6651, 0.6675, 0.5287], ["C", 0.8318, 0.001, 0.5285], ["C", 0.6691, 0.1738, 0.5274], ["C", 0.8354, 0.5064, 0.5297], ["C", 0.9999, 0.8354, 0.5288], ["C", 0.0016, 0.3363, 0.5294], ["Si", 0.1661, 0.6674, 0.4926], ["Si", 0.3341, 0.9999, 0.4931], ["Si", 0.1678, 0.1668, 0.4929], ["Si", 0.3325, 0.5002, 0.4927], ["Si", 0.4999, 0.8331, 0.492], ["Si", 0.4995, 0.3337, 0.4926], ["Si", 0.6659, 0.6665, 0.4921], ["Si", 0.8325, 0.9985, 0.491], ["Si", 0.6655, 0.1677, 0.4907], ["Si", 0.8339, 0.5022, 0.4925], ["Si", 0.0005, 0.8334, 0.4921], ["Si", 0.0019, 0.3354, 0.4915], ["C", 0.1667, 0.5, 0.4795], ["C", 0.3333, 0.8333, 0.4795], ["C", 0.1667, 1.0, 0.4795], ["C", 0.3333, 0.3333, 0.4795], ["C", 0.5, 0.6667, 0.4795], ["C", 0.5, 0.1667, 0.4795], ["C", 0.6667, 0.5, 0.4795], ["C", 0.8333, 0.8333, 0.4795], ["C", 0.6667, 1.0, 0.4795], ["C", 0.8333, 0.3333, 0.4795], ["C", 0.0, 0.6667, 0.4795], ["C", 0.0, 0.1667, 0.4795], ["Si", 0.1667, 0.5, 0.4421], ["Si", 0.3333, 0.8333, 0.4421], ["Si", 0.1667, 1.0, 0.4421], ["Si", 0.3333, 0.3333, 0.4421], ["Si", 0.5, 0.6667, 0.4421], ["Si", 0.5, 0.1667, 0.4421], ["Si", 0.6667, 0.5, 0.4421], ["Si", 0.8333, 0.8333, 0.4421], ["Si", 0.6667, 1.0, 0.4421], ["Si", 0.8333, 0.3333, 0.4421], ["Si", 0.0, 0.6667, 0.4421], ["Si", 0.0, 0.1667, 0.4421], ["C", 0.1667, 0.6667, 0.4296], ["C", 0.3333, 0.0, 0.4296], ["C", 0.1667, 0.1667, 0.4296], ["C", 0.3333, 0.5, 0.4296], ["C", 0.5, 0.8333, 0.4296], ["C", 0.5, 0.3333, 0.4296], ["C", 0.6667, 0.6667, 0.4296], ["C", 0.8333, 0.0, 0.4296], ["C", 0.6667, 0.1667, 0.4296], ["C", 0.8333, 0.5, 0.4296], ["C", 0.0, 0.8333, 0.4296], ["C", 0.0, 0.3333, 0.4296], ["Si", 0.1667, 0.6667, 0.3923], ["Si", 0.3333, 0.0, 0.3923], ["Si", 0.1667, 0.1667, 0.3923], ["Si", 0.3333, 0.5, 0.3923], ["Si", 0.5, 0.8333, 0.3923], ["Si", 0.5, 0.3333, 0.3923], ["Si", 0.6667, 0.6667, 0.3923], ["Si", 0.8333, 0.0, 0.3923], ["Si", 0.6667, 0.1667, 0.3923], ["Si", 0.8333, 0.5, 0.3923], ["Si", 0.0, 0.8333, 0.3923], ["Si", 0.0, 0.3333, 0.3923], ["C", 1.0, 0.5, 0.38], ["C", 0.1667, 0.8333, 0.38], ["C", 0.0, 0.0, 0.38], ["C", 0.1667, 0.3333, 0.38], ["C", 0.3333, 0.6667, 0.38], ["C", 0.3333, 0.1667, 0.38], ["C", 0.5, 0.5, 0.38], ["C", 0.6667, 0.8333, 0.38], ["C", 0.5, 1.0, 0.38], ["C", 0.6667, 0.3333, 0.38], ["C", 0.8333, 0.6667, 0.38], ["C", 0.8333, 0.1667, 0.38], ["Si", 1.0, 0.5, 0.3425], ["Si", 0.1667, 0.8333, 0.3425], ["Si", 0.0, 0.0, 0.3425], ["Si", 0.1667, 0.3333, 0.3425], ["Si", 0.3333, 0.6667, 0.3425], ["Si", 0.3333, 0.1667, 0.3425], ["Si", 0.5, 0.5, 0.3425], ["Si", 0.6667, 0.8333, 0.3425], ["Si", 0.5, 1.0, 0.3425], ["Si", 0.6667, 0.3333, 0.3425], ["Si", 0.8333, 0.6667, 0.3425], ["Si", 0.8333, 0.1667, 0.3425], ["C", 0.1667, 0.6667, 0.3301], ["C", 0.3333, 0.0, 0.3301], ["C", 0.1667, 0.1667, 0.3301], ["C", 0.3333, 0.5, 0.3301], ["C", 0.5, 0.8333, 0.3301], ["C", 0.5, 0.3333, 0.3301], ["C", 0.6667, 0.6667, 0.3301], ["C", 0.8333, 0.0, 0.3301], ["C", 0.6667, 0.1667, 0.3301], ["C", 0.8333, 0.5, 0.3301], ["C", 0.0, 0.8333, 0.3301], ["C", 0.0, 0.3333, 0.3301], ["H", 0.1667, 0.6667, 0.3089], ["H", 0.3333, 0.0, 0.3089], ["H", 0.1667, 0.1667, 0.3089], ["H", 0.3333, 0.5, 0.3089], ["H", 0.5, 0.8333, 0.3089], ["H", 0.5, 0.3333, 0.3089], ["H", 0.6667, 0.6667, 0.3089], ["H", 0.8333, 0.0, 0.3089], ["H", 0.6667, 0.1667, 0.3089], ["H", 0.8333, 0.5, 0.3089], ["H", 0.0, 0.8333, 0.3089], ["H", 0.0, 0.3333, 0.3089], ["Si", 0.0003, 0.4952, 0.9979], ["Si", 0.1653, 0.835, 0.9978], ["Si", 0.9998, 0.0028, 0.9966], ["Si", 0.1706, 0.3358, 0.0019], ["Si", 0.3337, 0.6741, 0.0005], ["Si", 0.3349, 0.1703, 0.9995], ["Si", 0.5071, 0.5067, 0.0005], ["Si", 0.666, 0.8359, 0.9972], ["Si", 0.4953, 0.0046, 0.9987], ["Si", 0.67, 0.3351, 0.0108], ["Si", 0.8336, 0.6644, 0.9978], ["Si", 0.8294, 0.1656, 0.9981], ["C", 0.1636, 0.6663, 0.0115], ["C", 0.3304, 0.0017, 0.0121], ["C", 0.167, 0.167, 0.0119], ["C", 0.3384, 0.506, 0.0125], ["C", 0.5011, 0.8389, 0.0115], ["C", 0.5025, 0.3377, 0.013], ["C", 0.6707, 0.671, 0.0116], ["C", 0.8328, 0.0013, 0.0107], ["C", 0.6657, 0.1656, 0.013], ["C", 0.8383, 0.5022, 0.0126], ["C", 0.9983, 0.8343, 0.0105], ["C", 0.9992, 0.3311, 0.0118], ["Si", 0.1661, 0.6668, 0.0491], ["Si", 0.3318, 0.9993, 0.0493], ["Si", 0.1655, 0.1651, 0.0494], ["Si", 0.3346, 0.5018, 0.0499], ["Si", 0.5002, 0.8344, 0.0491], ["Si", 0.499, 0.334, 0.0509], ["Si", 0.6679, 0.6687, 0.0492], ["Si", 0.8337, 1.0, 0.0486], ["Si", 0.6665, 0.1646, 0.0507], ["Si", 0.8361, 0.5023, 0.0506], ["Si", 0.9996, 0.8342, 0.0485], ["Si", 0.9998, 0.3326, 0.0494], ["C", 0.1667, 0.5, 0.0621], ["C", 0.3333, 0.8333, 0.0621], ["C", 0.1667, 1.0, 0.0621], ["C", 0.3333, 0.3333, 0.0621], ["C", 0.5, 0.6667, 0.0621], ["C", 0.5, 0.1667, 0.0621], ["C", 0.6667, 0.5, 0.0621], ["C", 0.8333, 0.8333, 0.0621], ["C", 0.6667, 1.0, 0.0621], ["C", 0.8333, 0.3333, 0.0621], ["C", 0.0, 0.6667, 0.0621], ["C", 0.0, 0.1667, 0.0621], ["Si", 0.1667, 0.5, 0.0995], ["Si", 0.3333, 0.8333, 0.0995], ["Si", 0.1667, 1.0, 0.0995], ["Si", 0.3333, 0.3333, 0.0995], ["Si", 0.5, 0.6667, 0.0995], ["Si", 0.5, 0.1667, 0.0995], ["Si", 0.6667, 0.5, 0.0995], ["Si", 0.8333, 0.8333, 0.0995], ["Si", 0.6667, 1.0, 0.0995], ["Si", 0.8333, 0.3333, 0.0995], ["Si", 0.0, 0.6667, 0.0995], ["Si", 0.0, 0.1667, 0.0995], ["C", 0.1667, 0.6667, 0.112], ["C", 0.3333, 0.0, 0.112], ["C", 0.1667, 0.1667, 0.112], ["C", 0.3333, 0.5, 0.112], ["C", 0.5, 0.8333, 0.112], ["C", 0.5, 0.3333, 0.112], ["C", 0.6667, 0.6667, 0.112], ["C", 0.8333, 0.0, 0.112], ["C", 0.6667, 0.1667, 0.112], ["C", 0.8333, 0.5, 0.112], ["C", 0.0, 0.8333, 0.112], ["C", 0.0, 0.3333, 0.112], ["Si", 0.1667, 0.6667, 0.1493], ["Si", 0.3333, 0.0, 0.1493], ["Si", 0.1667, 0.1667, 0.1493], ["Si", 0.3333, 0.5, 0.1493], ["Si", 0.5, 0.8333, 0.1493], ["Si", 0.5, 0.3333, 0.1493], ["Si", 0.6667, 0.6667, 0.1493], ["Si", 0.8333, 0.0, 0.1493], ["Si", 0.6667, 0.1667, 0.1493], ["Si", 0.8333, 0.5, 0.1493], ["Si", 0.0, 0.8333, 0.1493], ["Si", 0.0, 0.3333, 0.1493], ["C", 1.0, 0.5, 0.1616], ["C", 0.1667, 0.8333, 0.1616], ["C", 0.0, 0.0, 0.1616], ["C", 0.1667, 0.3333, 0.1616], ["C", 0.3333, 0.6667, 0.1616], ["C", 0.3333, 0.1667, 0.1616], ["C", 0.5, 0.5, 0.1616], ["C", 0.6667, 0.8333, 0.1616], ["C", 0.5, 1.0, 0.1616], ["C", 0.6667, 0.3333, 0.1616], ["C", 0.8333, 0.6667, 0.1616], ["C", 0.8333, 0.1667, 0.1616], ["Si", 1.0, 0.5, 0.199], ["Si", 0.1667, 0.8333, 0.199], ["Si", 0.0, 0.0, 0.199], ["Si", 0.1667, 0.3333, 0.199], ["Si", 0.3333, 0.6667, 0.199], ["Si", 0.3333, 0.1667, 0.199], ["Si", 0.5, 0.5, 0.199], ["Si", 0.6667, 0.8333, 0.199], ["Si", 0.5, 1.0, 0.199], ["Si", 0.6667, 0.3333, 0.199], ["Si", 0.8333, 0.6667, 0.199], ["Si", 0.8333, 0.1667, 0.199], ["C", 0.1667, 0.6667, 0.2115], ["C", 0.3333, 0.0, 0.2115], ["C", 0.1667, 0.1667, 0.2115], ["C", 0.3333, 0.5, 0.2115], ["C", 0.5, 0.8333, 0.2115], ["C", 0.5, 0.3333, 0.2115], ["C", 0.6667, 0.6667, 0.2115], ["C", 0.8333, 0.0, 0.2115], ["C", 0.6667, 0.1667, 0.2115], ["C", 0.8333, 0.5, 0.2115], ["C", 0.0, 0.8333, 0.2115], ["C", 0.0, 0.3333, 0.2115], ["H", 0.1667, 0.6667, 0.2326], ["H", 0.3333, 0.0, 0.2326], ["H", 0.1667, 0.1667, 0.2326], ["H", 0.3333, 0.5, 0.2326], ["H", 0.5, 0.8333, 0.2326], ["H", 0.5, 0.3333, 0.2326], ["H", 0.6667, 0.6667, 0.2326], ["H", 0.8333, 0.0, 0.2326], ["H", 0.6667, 0.1667, 0.2326], ["H", 0.8333, 0.5, 0.2326], ["H", 0.0, 0.8333, 0.2326], ["H", 0.0, 0.3333, 0.2326], ["Ba", 0.4884, 0.2774, 0.7998], ["O", 0.9885, 0.4778, 0.9662], ["Ba", 0.6186, 0.3283, 0.9494], ["O", 0.1674, 0.8341, 0.9659], ["O", 0.9961, 0.4896, 0.575], ["O", 0.0384, 0.0181, 0.8102], ["Ba", 0.6166, 0.2829, 0.8742], ["O", 0.4165, 0.4542, 0.6469], ["O", 0.7127, 0.2581, 0.8058], ["O", 0.0064, 0.8644, 0.7581], ["O", 0.4984, 0.1483, 0.9127], ["O", 0.3464, 0.7106, 0.5732], ["O", 0.0583, 0.4542, 0.7821], ["O", 0.5484, 0.0719, 0.7148], ["O", 0.6389, 0.5207, 0.8864], ["Ba", 0.2369, 0.353, 0.6801], ["Ti", 0.7748, 0.0181, 0.6495], ["O", 0.8609, 0.2656, 0.8939], ["O", 0.6227, 0.7418, 0.8246], ["O", 0.3385, 0.1656, 0.5762], ["Ba", 0.673, 0.2472, 0.675], ["O", 0.359, 0.2005, 0.9684], ["O", 0.2211, 0.6842, 0.6399], ["O", 0.3856, 0.2432, 0.8474], ["O", 0.2901, 0.0251, 0.7807], ["Ba", 0.0106, 0.2436, 0.9353], ["O", 0.1289, 0.0771, 0.6909], ["Ba", 0.8041, 0.7337, 0.8614], ["O", 0.4273, 0.4942, 0.7926], ["O", 0.4458, 0.3816, 0.7162], ["Ba", 0.1549, 0.7318, 0.787], ["O", 0.7768, 0.4214, 0.6344], ["Ti", 0.6342, 0.5004, 0.7269], ["O", 0.2677, 0.0489, 0.6415], ["O", 0.8224, 0.6331, 0.9665], ["O", 0.1537, 0.837, 0.5747], ["Ba", 0.144, 0.3034, 0.8106], ["Ba", 0.8965, 0.9594, 0.7207], ["Ba", 0.8134, 0.2507, 0.6017], ["O", 0.8408, 0.9852, 0.6167], ["O", 0.7975, 0.9642, 0.8877], ["Ti", 0.9143, 0.15, 0.8762], ["O", 0.9611, 0.9792, 0.5727], ["O", 0.9034, 0.1991, 0.6598], ["O", 0.5685, 0.0273, 0.5726], ["O", 0.2476, 0.5761, 0.7059], ["O", 0.5055, 0.5039, 0.9674], ["O", 0.0412, 0.8246, 0.8996], ["Ba", 0.3359, 0.0977, 0.7262], ["O", 0.1596, 0.1904, 0.761], ["O", 0.1504, 0.3245, 0.5756], ["Ba", 0.4159, 0.8123, 0.6749], ["O", 0.1947, 0.3557, 0.9694], ["Ti", 0.3484, 0.5175, 0.9547], ["Ba", 0.9886, 0.6557, 0.6119], ["O", 0.7159, 0.8876, 0.6765], ["Ba", 0.5432, 0.3823, 0.6091], ["Ba", 0.3725, 0.932, 0.6065], ["O", 0.2897, 0.5589, 0.8348], ["Ba", 0.6129, 0.9886, 0.9302], ["Ba", 0.8142, 0.3016, 0.7583], ["Ba", 0.1316, 0.1269, 0.6081], ["Ba", 0.8222, 0.7912, 0.9315], ["Ba", 0.2364, 0.0366, 0.9317], ["O", 0.6678, 0.4444, 0.7588], ["Ba", 0.0402, 0.5994, 0.6826], ["O", 0.9796, 0.7954, 0.6584], ["O", 0.3312, 0.6691, 0.9673], ["Ba", 0.77, 0.6938, 0.7851], ["O", 0.6589, 0.8304, 0.9652], ["O", 0.4983, 0.0281, 0.9674], ["Ti", 0.7705, 0.8225, 0.5919], ["O", 0.6564, 0.6985, 0.615], ["O", 0.4896, 0.509, 0.5737], ["O", 0.7583, 0.4921, 0.7025], ["Ba", 0.3158, 0.5461, 0.6087], ["O", 0.6149, 0.0298, 0.6414], ["Ba", 0.5428, 0.8703, 0.7402], ["Ba", 0.1015, 0.651, 0.9307], ["Ti", 0.1176, 0.0237, 0.7782], ["Ba", 0.3722, 0.4471, 0.8752], ["Ba", 0.932, 0.4432, 0.8305], ["Ba", 0.683, 0.6361, 0.6639], ["O", 0.8218, 0.6911, 0.5743], ["O", 0.2253, 0.8741, 0.6917], ["O", 0.2974, 0.5012, 0.9218], ["Ti", 0.4384, 0.6445, 0.8113], ["O", 0.6643, 0.6847, 0.7305], ["O", 0.773, 0.0355, 0.7599], ["Ba", 0.1605, 0.0196, 0.8573], ["O", 0.1024, 0.1977, 0.8843], ["O", 0.0053, 0.0139, 0.9643], ["O", 0.9334, 0.6679, 0.8189], ["O", 0.4184, 0.7609, 0.7866], ["Ba", 0.7193, 0.016, 0.809], ["O", 0.9122, 0.1858, 0.8412], ["Ba", 0.2855, 0.4706, 0.7482], ["O", 0.6779, 0.3347, 0.5731], ["O", 0.8074, 0.1656, 0.9664], ["Ti", 0.1488, 0.9509, 0.6691]]}, "structure_after_r2scan": {"lattice_angstrom": [[9.228, 5.328, 0.0], [-9.228, 5.328, 0.0], [0.0, 0.0, 50.601]], "sites_fractional": [["Si", 0.0012, 0.4997, 0.5438], ["Si", 0.1656, 0.8357, 0.5444], ["Si", 0.9883, 0.9895, 0.5409], ["Si", 0.1587, 0.321, 0.544], ["Si", 0.3313, 0.6691, 0.5438], ["Si", 0.3339, 0.1671, 0.5445], ["Si", 0.5032, 0.5089, 0.5438], ["Si", 0.6656, 0.8359, 0.5337], ["Si", 0.5074, 0.0046, 0.5435], ["Si", 0.6701, 0.3392, 0.5432], ["Si", 0.8398, 0.6681, 0.5407], ["Si", 0.833, 0.1711, 0.5328], ["C", 0.1658, 0.6681, 0.5305], ["C", 0.3373, 0.0017, 0.5311], ["C", 0.1625, 0.1597, 0.5303], ["C", 0.3302, 0.498, 0.5319], ["C", 0.4982, 0.834, 0.5291], ["C", 0.5011, 0.3389, 0.5312], ["C", 0.6703, 0.6701, 0.5289], ["C", 0.8311, 0.003, 0.5267], ["C", 0.6663, 0.171, 0.5285], ["C", 0.8359, 0.501, 0.5294], ["C", 0.0012, 0.833, 0.5284], ["C", 0.0025, 0.335, 0.5289], ["Si", 0.1659, 0.6669, 0.4931], ["Si", 0.3335, 1.0, 0.4933], ["Si", 0.1668, 0.1649, 0.4927], ["Si", 0.3319, 0.4981, 0.4933], ["Si", 0.4983, 0.8328, 0.4913], ["Si", 0.4996, 0.3343, 0.4932], ["Si", 0.6667, 0.6663, 0.4911], ["Si", 0.8334, 0.0003, 0.4895], ["Si", 0.6655, 0.1677, 0.4911], ["Si", 0.8345, 0.5005, 0.4923], ["Si", 0.0019, 0.8331, 0.4918], ["Si", 0.0015, 0.3348, 0.4913], ["C", 0.1667, 0.5, 0.4795], ["C", 0.3333, 0.8333, 0.4795], ["C", 0.1667, 1.0, 0.4795], ["C", 0.3333, 0.3333, 0.4795], ["C", 0.5, 0.6667, 0.4795], ["C", 0.5, 0.1667, 0.4795], ["C", 0.6667, 0.5, 0.4795], ["C", 0.8333, 0.8333, 0.4795], ["C", 0.6667, 1.0, 0.4795], ["C", 0.8333, 0.3333, 0.4795], ["C", 0.0, 0.6667, 0.4795], ["C", 0.0, 0.1667, 0.4795], ["Si", 0.1667, 0.5, 0.4421], ["Si", 0.3333, 0.8333, 0.4421], ["Si", 0.1667, 1.0, 0.4421], ["Si", 0.3333, 0.3333, 0.4421], ["Si", 0.5, 0.6667, 0.4421], ["Si", 0.5, 0.1667, 0.4421], ["Si", 0.6667, 0.5, 0.4421], ["Si", 0.8333, 0.8333, 0.4421], ["Si", 0.6667, 1.0, 0.4421], ["Si", 0.8333, 0.3333, 0.4421], ["Si", 0.0, 0.6667, 0.4421], ["Si", 0.0, 0.1667, 0.4421], ["C", 0.1667, 0.6667, 0.4296], ["C", 0.3333, 0.0, 0.4296], ["C", 0.1667, 0.1667, 0.4296], ["C", 0.3333, 0.5, 0.4296], ["C", 0.5, 0.8333, 0.4296], ["C", 0.5, 0.3333, 0.4296], ["C", 0.6667, 0.6667, 0.4296], ["C", 0.8333, 0.0, 0.4296], ["C", 0.6667, 0.1667, 0.4296], ["C", 0.8333, 0.5, 0.4296], ["C", 0.0, 0.8333, 0.4296], ["C", 0.0, 0.3333, 0.4296], ["Si", 0.1667, 0.6667, 0.3923], ["Si", 0.3333, 0.0, 0.3923], ["Si", 0.1667, 0.1667, 0.3923], ["Si", 0.3333, 0.5, 0.3923], ["Si", 0.5, 0.8333, 0.3923], ["Si", 0.5, 0.3333, 0.3923], ["Si", 0.6667, 0.6667, 0.3923], ["Si", 0.8333, 0.0, 0.3923], ["Si", 0.6667, 0.1667, 0.3923], ["Si", 0.8333, 0.5, 0.3923], ["Si", 0.0, 0.8333, 0.3923], ["Si", 0.0, 0.3333, 0.3923], ["C", 1.0, 0.5, 0.38], ["C", 0.1667, 0.8333, 0.38], ["C", 0.0, 0.0, 0.38], ["C", 0.1667, 0.3333, 0.38], ["C", 0.3333, 0.6667, 0.38], ["C", 0.3333, 0.1667, 0.38], ["C", 0.5, 0.5, 0.38], ["C", 0.6667, 0.8333, 0.38], ["C", 0.5, 1.0, 0.38], ["C", 0.6667, 0.3333, 0.38], ["C", 0.8333, 0.6667, 0.38], ["C", 0.8333, 0.1667, 0.38], ["Si", 1.0, 0.5, 0.3425], ["Si", 0.1667, 0.8333, 0.3425], ["Si", 0.0, 0.0, 0.3425], ["Si", 0.1667, 0.3333, 0.3425], ["Si", 0.3333, 0.6667, 0.3425], ["Si", 0.3333, 0.1667, 0.3425], ["Si", 0.5, 0.5, 0.3425], ["Si", 0.6667, 0.8333, 0.3425], ["Si", 0.5, 1.0, 0.3425], ["Si", 0.6667, 0.3333, 0.3425], ["Si", 0.8333, 0.6667, 0.3425], ["Si", 0.8333, 0.1667, 0.3425], ["C", 0.1667, 0.6667, 0.3301], ["C", 0.3333, 0.0, 0.3301], ["C", 0.1667, 0.1667, 0.3301], ["C", 0.3333, 0.5, 0.3301], ["C", 0.5, 0.8333, 0.3301], ["C", 0.5, 0.3333, 0.3301], ["C", 0.6667, 0.6667, 0.3301], ["C", 0.8333, 0.0, 0.3301], ["C", 0.6667, 0.1667, 0.3301], ["C", 0.8333, 0.5, 0.3301], ["C", 0.0, 0.8333, 0.3301], ["C", 0.0, 0.3333, 0.3301], ["H", 0.1667, 0.6667, 0.3089], ["H", 0.3333, 0.0, 0.3089], ["H", 0.1667, 0.1667, 0.3089], ["H", 0.3333, 0.5, 0.3089], ["H", 0.5, 0.8333, 0.3089], ["H", 0.5, 0.3333, 0.3089], ["H", 0.6667, 0.6667, 0.3089], ["H", 0.8333, 0.0, 0.3089], ["H", 0.6667, 0.1667, 0.3089], ["H", 0.8333, 0.5, 0.3089], ["H", 0.0, 0.8333, 0.3089], ["H", 0.0, 0.3333, 0.3089], ["Si", 0.9996, 0.4946, 0.9979], ["Si", 0.1637, 0.8346, 0.9982], ["Si", 0.999, 0.0024, 0.9976], ["Si", 0.1686, 0.3331, 0.0016], ["Si", 0.3338, 0.6723, 0.0007], ["Si", 0.3348, 0.1685, 0.9992], ["Si", 0.5056, 0.5046, 0.0008], ["Si", 0.6658, 0.8334, 0.9982], ["Si", 0.4943, 0.0019, 0.9993], ["Si", 0.6688, 0.3331, 0.0091], ["Si", 0.8304, 0.6614, 0.9984], ["Si", 0.8277, 0.1629, 0.9987], ["C", 0.1638, 0.666, 0.0113], ["C", 0.3293, 0.0001, 0.0123], ["C", 0.1674, 0.1664, 0.0121], ["C", 0.3362, 0.5034, 0.0125], ["C", 0.5004, 0.8365, 0.0119], ["C", 0.5016, 0.3358, 0.0129], ["C", 0.6684, 0.6683, 0.0122], ["C", 0.8319, 0.9997, 0.0115], ["C", 0.6644, 0.1647, 0.0132], ["C", 0.837, 0.4997, 0.0127], ["C", 0.9964, 0.8325, 0.0109], ["C", 0.9985, 0.33, 0.0117], ["Si", 0.1661, 0.6666, 0.049], ["Si", 0.3315, 0.9992, 0.0493], ["Si", 0.1658, 0.1651, 0.0493], ["Si", 0.3342, 0.5014, 0.0498], ["Si", 0.4999, 0.8337, 0.0492], ["Si", 0.4995, 0.3337, 0.0507], ["Si", 0.6675, 0.668, 0.0493], ["Si", 0.8336, 0.9998, 0.0488], ["Si", 0.6663, 0.165, 0.0506], ["Si", 0.8354, 0.501, 0.0504], ["Si", 0.999, 0.8337, 0.0486], ["Si", 0.9997, 0.3323, 0.0492], ["C", 0.1667, 0.5, 0.0621], ["C", 0.3333, 0.8333, 0.0621], ["C", 0.1667, 1.0, 0.0621], ["C", 0.3333, 0.3333, 0.0621], ["C", 0.5, 0.6667, 0.0621], ["C", 0.5, 0.1667, 0.0621], ["C", 0.6667, 0.5, 0.0621], ["C", 0.8333, 0.8333, 0.0621], ["C", 0.6667, 1.0, 0.0621], ["C", 0.8333, 0.3333, 0.0621], ["C", 0.0, 0.6667, 0.0621], ["C", 0.0, 0.1667, 0.0621], ["Si", 0.1667, 0.5, 0.0995], ["Si", 0.3333, 0.8333, 0.0995], ["Si", 0.1667, 1.0, 0.0995], ["Si", 0.3333, 0.3333, 0.0995], ["Si", 0.5, 0.6667, 0.0995], ["Si", 0.5, 0.1667, 0.0995], ["Si", 0.6667, 0.5, 0.0995], ["Si", 0.8333, 0.8333, 0.0995], ["Si", 0.6667, 1.0, 0.0995], ["Si", 0.8333, 0.3333, 0.0995], ["Si", 0.0, 0.6667, 0.0995], ["Si", 0.0, 0.1667, 0.0995], ["C", 0.1667, 0.6667, 0.112], ["C", 0.3333, 0.0, 0.112], ["C", 0.1667, 0.1667, 0.112], ["C", 0.3333, 0.5, 0.112], ["C", 0.5, 0.8333, 0.112], ["C", 0.5, 0.3333, 0.112], ["C", 0.6667, 0.6667, 0.112], ["C", 0.8333, 0.0, 0.112], ["C", 0.6667, 0.1667, 0.112], ["C", 0.8333, 0.5, 0.112], ["C", 0.0, 0.8333, 0.112], ["C", 0.0, 0.3333, 0.112], ["Si", 0.1667, 0.6667, 0.1493], ["Si", 0.3333, 0.0, 0.1493], ["Si", 0.1667, 0.1667, 0.1493], ["Si", 0.3333, 0.5, 0.1493], ["Si", 0.5, 0.8333, 0.1493], ["Si", 0.5, 0.3333, 0.1493], ["Si", 0.6667, 0.6667, 0.1493], ["Si", 0.8333, 0.0, 0.1493], ["Si", 0.6667, 0.1667, 0.1493], ["Si", 0.8333, 0.5, 0.1493], ["Si", 0.0, 0.8333, 0.1493], ["Si", 0.0, 0.3333, 0.1493], ["C", 1.0, 0.5, 0.1616], ["C", 0.1667, 0.8333, 0.1616], ["C", 0.0, 0.0, 0.1616], ["C", 0.1667, 0.3333, 0.1616], ["C", 0.3333, 0.6667, 0.1616], ["C", 0.3333, 0.1667, 0.1616], ["C", 0.5, 0.5, 0.1616], ["C", 0.6667, 0.8333, 0.1616], ["C", 0.5, 1.0, 0.1616], ["C", 0.6667, 0.3333, 0.1616], ["C", 0.8333, 0.6667, 0.1616], ["C", 0.8333, 0.1667, 0.1616], ["Si", 1.0, 0.5, 0.199], ["Si", 0.1667, 0.8333, 0.199], ["Si", 0.0, 0.0, 0.199], ["Si", 0.1667, 0.3333, 0.199], ["Si", 0.3333, 0.6667, 0.199], ["Si", 0.3333, 0.1667, 0.199], ["Si", 0.5, 0.5, 0.199], ["Si", 0.6667, 0.8333, 0.199], ["Si", 0.5, 1.0, 0.199], ["Si", 0.6667, 0.3333, 0.199], ["Si", 0.8333, 0.6667, 0.199], ["Si", 0.8333, 0.1667, 0.199], ["C", 0.1667, 0.6667, 0.2115], ["C", 0.3333, 0.0, 0.2115], ["C", 0.1667, 0.1667, 0.2115], ["C", 0.3333, 0.5, 0.2115], ["C", 0.5, 0.8333, 0.2115], ["C", 0.5, 0.3333, 0.2115], ["C", 0.6667, 0.6667, 0.2115], ["C", 0.8333, 0.0, 0.2115], ["C", 0.6667, 0.1667, 0.2115], ["C", 0.8333, 0.5, 0.2115], ["C", 0.0, 0.8333, 0.2115], ["C", 0.0, 0.3333, 0.2115], ["H", 0.1667, 0.6667, 0.2326], ["H", 0.3333, 0.0, 0.2326], ["H", 0.1667, 0.1667, 0.2326], ["H", 0.3333, 0.5, 0.2326], ["H", 0.5, 0.8333, 0.2326], ["H", 0.5, 0.3333, 0.2326], ["H", 0.6667, 0.6667, 0.2326], ["H", 0.8333, 0.0, 0.2326], ["H", 0.6667, 0.1667, 0.2326], ["H", 0.8333, 0.5, 0.2326], ["H", 0.0, 0.8333, 0.2326], ["H", 0.0, 0.3333, 0.2326], ["Ba", 0.4766, 0.1924, 0.8006], ["O", 0.9907, 0.479, 0.966], ["Ba", 0.6065, 0.3341, 0.9438], ["O", 0.161, 0.8362, 0.9662], ["O", 0.9986, 0.4768, 0.5751], ["O", 0.0053, 0.9227, 0.8089], ["Ba", 0.5786, 0.2024, 0.8729], ["O", 0.4122, 0.4493, 0.647], ["O", 0.6961, 0.1606, 0.8083], ["O", 0.0033, 0.7779, 0.7588], ["O", 0.4667, 0.0978, 0.9125], ["O", 0.3463, 0.6927, 0.575], ["O", 0.0543, 0.377, 0.7836], ["O", 0.58, 0.0417, 0.7242], ["O", 0.6041, 0.4309, 0.8934], ["Ba", 0.2316, 0.2748, 0.678], ["Ti", 0.742, 0.9461, 0.6463], ["O", 0.8192, 0.1805, 0.8918], ["O", 0.6179, 0.6551, 0.8275], ["O", 0.3322, 0.1713, 0.5763], ["Ba", 0.6576, 0.1751, 0.678], ["O", 0.3581, 0.197, 0.968], ["O", 0.1918, 0.6236, 0.6388], ["O", 0.3486, 0.1793, 0.8473], ["O", 0.2748, 0.9334, 0.7867], ["Ba", 0.9958, 0.2621, 0.9352], ["O", 0.1313, 0.0092, 0.6956], ["Ba", 0.7864, 0.6423, 0.867], ["O", 0.4231, 0.4179, 0.7928], ["O", 0.4455, 0.3031, 0.7146], ["Ba", 0.161, 0.6484, 0.7957], ["O", 0.7445, 0.3539, 0.6367], ["Ti", 0.6288, 0.4209, 0.7283], ["O", 0.238, 0.0058, 0.6419], ["O", 0.8141, 0.6262, 0.9672], ["O", 0.1512, 0.8406, 0.576], ["Ba", 0.148, 0.2307, 0.8092], ["Ba", 0.8913, 0.8727, 0.7226], ["Ba", 0.796, 0.2091, 0.6011], ["O", 0.7574, 0.8904, 0.6115], ["O", 0.7822, 0.8845, 0.8855], ["Ti", 0.8988, 0.0749, 0.8793], ["O", 0.9194, 0.9495, 0.5703], ["O", 0.89, 0.1278, 0.6513], ["O", 0.548, 0.0175, 0.5742], ["O", 0.2299, 0.4819, 0.7043], ["O", 0.5023, 0.5005, 0.9676], ["O", 0.0274, 0.7805, 0.8992], ["Ba", 0.3361, 0.0269, 0.7292], ["O", 0.1704, 0.1091, 0.7627], ["O", 0.1274, 0.2896, 0.5753], ["Ba", 0.401, 0.7024, 0.6725], ["O", 0.1904, 0.3507, 0.9689], ["Ti", 0.3458, 0.5116, 0.9546], ["Ba", 0.9602, 0.6074, 0.6136], ["O", 0.7017, 0.8243, 0.6745], ["Ba", 0.5247, 0.3415, 0.6114], ["Ba", 0.3578, 0.8866, 0.6094], ["O", 0.2845, 0.4931, 0.8344], ["Ba", 0.5956, 0.9635, 0.9324], ["Ba", 0.7962, 0.2134, 0.7586], ["Ba", 0.1002, 0.0587, 0.6046], ["Ba", 0.8404, 0.8051, 0.9345], ["Ba", 0.2204, 0.0373, 0.9317], ["O", 0.6516, 0.3624, 0.7608], ["Ba", 0.0344, 0.5399, 0.6851], ["O", 0.9729, 0.7343, 0.6653], ["O", 0.3332, 0.6659, 0.9674], ["Ba", 0.7707, 0.6127, 0.7883], ["O", 0.6605, 0.8251, 0.9664], ["O", 0.495, 0.0204, 0.9682], ["Ti", 0.7178, 0.7219, 0.5922], ["O", 0.7154, 0.6297, 0.6195], ["O", 0.5342, 0.5579, 0.5758], ["O", 0.7621, 0.4212, 0.7053], ["Ba", 0.2713, 0.4941, 0.6074], ["O", 0.5804, 0.9612, 0.6441], ["Ba", 0.5413, 0.8062, 0.7419], ["Ba", 0.1243, 0.6625, 0.9318], ["Ti", 0.1076, 0.9352, 0.7796], ["Ba", 0.3479, 0.3839, 0.8772], ["Ba", 0.9117, 0.3448, 0.8321], ["Ba", 0.6807, 0.5721, 0.6698], ["O", 0.8328, 0.6675, 0.573], ["O", 0.2516, 0.8269, 0.6896], ["O", 0.298, 0.4975, 0.9212], ["Ti", 0.4395, 0.5688, 0.812], ["O", 0.6534, 0.6035, 0.7297], ["O", 0.7732, 0.9478, 0.7613], ["Ba", 0.1196, 0.9536, 0.8578], ["O", 0.0752, 0.1346, 0.8956], ["O", 0.004, 0.0155, 0.9655], ["O", 0.9098, 0.5732, 0.8252], ["O", 0.4295, 0.6945, 0.7885], ["Ba", 0.7346, 0.9327, 0.8115], ["O", 0.9413, 0.1112, 0.8443], ["Ba", 0.2822, 0.3904, 0.7475], ["O", 0.6804, 0.3349, 0.5745], ["O", 0.8035, 0.1587, 0.9671], ["Ti", 0.149, 0.8935, 0.6712]]}, "definitions": "The barrier for holes is the channel's valence edge less the insulator's, and that for electrons is the insulator's conduction edge less the channel's. By our own rule, the glass's valence edge passes over one filled level for every 20 anions, which in oxides usually puts it 0.2 to 0.7 eV under the highest, and with nitrogen can put it further. Its conduction edge passes over up to as many empty levels that are spread over fewer than ten atoms.", "run_times": ["r²SCAN and HSE06 on the channel's crystal (8 atoms): 8 s on 16 vCPUs (Intel Xeon).", "melt, quench and vibrations of the glass with PET-MAD, 6 runs (88 atoms): 567 to 1,671 s each on 4 vCPUs (AMD EPYC, Intel Xeon).", "r²SCAN relaxation of the glass in the DFT code, 6 runs (88 atoms): 471 to 1,022 s each on 16 vCPUs (Intel Xeon).", "levels of the glass in the DFT code, once with HSE06 and twice with dielectric-dependent PBE0, 6 runs (88 atoms): 453 to 738 s each on 16 vCPUs (Intel Xeon).", "melt and quench of the insulator on the channel with PET-MAD, 10 runs (268 atoms): 970 to 1,612 s each on 16 vCPUs (AMD EPYC).", "r²SCAN relaxation of the stack in the DFT code, 10 runs (364 atoms): 248 to 932 s each on 16 vCPUs (AMD EPYC, Intel Xeon)."]}